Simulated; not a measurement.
{"series": "A film of a polar (Pca2₁) fluorite-type crystal (111), 6 cation planes thick, at the polar bulk's lattice, between Ru(0001) electrodes, with 1/2 O removed and 1/2 F added for each outermost cation at the top face", "what_changes": "the film", "about": "These values are gathered from the members' own records, and the series may have further members that aren't given here. A pair of members is compared in the methods that have both. The methods disagree on it if two put it in opposite orders, each by more than any stated margin, and it's otherwise too close to tell if one is within that margin. Signs are counted likewise. A percentage is null where the mean size is within the margin. Agreement between methods doesn't show that they're right.", "quantities": [{"quantity": "the electron barrier at the top electrode, with the polarisation pointing towards it, with HSE06's band edges, in eV", "methods_and_checks": ["Each is a shorted, periodic stack at 0 K, relaxed in r²SCAN+rVV10 in VASP from one domain, with interfaces that the learned potential PET-MAD proposed. The other methods are single points on that structure. The electrodes are strained onto the film, by amounts and in cells that can differ between members. An alloy is one ordered arrangement. A stack with an electrode of pure Fe, Co or Ni has collinear spin, and any other has no spin, even if it's magnetic. A barrier is the distance from the Fermi level to the film's band edge, extrapolated to its outermost cations along the straight line of the electrostatic potential at its middle's atoms, whose slope is the field. In a polar (001) fluorite that line is fitted with a tail from each face, which falls to 31% a plane, so its field is the one that the middle would have without the faces' distortions. The values with HSE06's edges are r²SCAN+rVV10's, moved by HSE06's shift of the edge in the film's bulk, so for one bulk their changes are r²SCAN+rVV10's own. These ideal interfaces miss our marks against measured ones, which are rough, oxidised and full of defects. Our 52 barriers with HSE06's edges are a mean of 0.6 eV (28%) off, counting three that we couldn't calculate as wholly wrong, and their changes between electrodes 0.47 eV (94%), with 71% of signs right. In GaN the Fermi level always came out too near the valence band, by up to 1.2 eV. In our own tests, HSE06 in the whole stack differed from its edges alone by a mean of 0.15 eV, and by up to 0.7 (25%). An electrode twice as thick moved two stacks' barriers by up to 0.07 eV (3%), and Quantum ESPRESSO matched VASP's PBEsol barriers to a mean of 0.01 eV (under 1%). Faces of nearly the same energy can have very different barriers, and the search can miss a lower one. Between HfO₂, Hf₀.₅Zr₀.₅O₂ and ZrO₂ on one electrode, beyond the usual shift between those films, 30% of the barriers differed by over 0.25 eV (14% of their mean), and the worst by 2.5 eV, which can reverse the change on switching. So such a difference may come from the face that was found, and not from the film or electrode."], "members": [{"member": "HfO₂", "note": "Its cell has 45 Å², with an electrode strained by up to 2%.", "HSE06's edges on r²SCAN+rVV10's line-up": 2.63}, {"member": "Hf₀.₅Zr₀.₅O₂", "note": "Its cell has 45 Å², with an electrode strained by up to 3%.", "HSE06's edges on r²SCAN+rVV10's line-up": 2.31}, {"member": "ZrO₂", "note": "Its cell has 46 Å², with an electrode strained by up to 3%.", "HSE06's edges on r²SCAN+rVV10's line-up": 2.15}]}, {"quantity": "the electron barrier at the top electrode, with the polarisation pointing towards it, in eV", "methods_and_checks": ["Each is a shorted, periodic stack at 0 K, relaxed in r²SCAN+rVV10 in VASP from one domain, with interfaces that the learned potential PET-MAD proposed. The other methods are single points on that structure. The electrodes are strained onto the film, by amounts and in cells that can differ between members. An alloy is one ordered arrangement. A stack with an electrode of pure Fe, Co or Ni has collinear spin, and any other has no spin, even if it's magnetic. A barrier is the distance from the Fermi level to the film's band edge, extrapolated to its outermost cations along the straight line of the electrostatic potential at its middle's atoms, whose slope is the field. In a polar (001) fluorite that line is fitted with a tail from each face, which falls to 31% a plane, so its field is the one that the middle would have without the faces' distortions. These ideal interfaces miss our marks against measured ones, which are rough, oxidised and full of defects. Our 52 barriers with HSE06's edges are a mean of 0.6 eV (28%) off, counting three that we couldn't calculate as wholly wrong, and their changes between electrodes 0.47 eV (94%), with 71% of signs right. In GaN the Fermi level always came out too near the valence band, by up to 1.2 eV. In our own tests, HSE06 in the whole stack differed from its edges alone by a mean of 0.15 eV, and by up to 0.7 (25%). An electrode twice as thick moved two stacks' barriers by up to 0.07 eV (3%), and Quantum ESPRESSO matched VASP's PBEsol barriers to a mean of 0.01 eV (under 1%). Faces of nearly the same energy can have very different barriers, and the search can miss a lower one. Between HfO₂, Hf₀.₅Zr₀.₅O₂ and ZrO₂ on one electrode, beyond the usual shift between those films, 30% of the barriers differed by over 0.25 eV (14% of their mean), and the worst by 2.5 eV, which can reverse the change on switching. So such a difference may come from the face that was found, and not from the film or electrode."], "members": [{"member": "HfO₂", "note": "Its cell has 45 Å², with an electrode strained by up to 2%.", "r²SCAN+rVV10": 2.21, "PBEsol": 1.91, "LDA": 1.82, "RPBE": 2.04, "TASK": 2.72}, {"member": "Hf₀.₅Zr₀.₅O₂", "note": "Its cell has 45 Å², with an electrode strained by up to 3%.", "r²SCAN+rVV10": 1.89, "PBEsol": 1.61, "LDA": 1.55, "RPBE": 1.68, "TASK": 2.26}, {"member": "ZrO₂", "note": "Its cell has 46 Å², with an electrode strained by up to 3%.", "r²SCAN+rVV10": 1.74, "PBEsol": 1.46, "LDA": 1.42, "RPBE": 1.53, "TASK": 2.08}], "agreement": {"margin": 0.05, "all methods": {"on_each_member's_sign": {"agree": 3, "disagree": 0}, "on_each_pair's_order": {"agree": 3, "disagree": 0}}, "PBEsol against r²SCAN+rVV10": {"on_each_member's_sign": {"agree": 3, "disagree": 0}, "on_each_pair's_order": {"agree": 3, "disagree": 0}, "mean_difference": -0.287, "mean_absolute_difference_as_percent_of_the_mean_size": 14.7, "mean_absolute_difference_in_changes_between_members_as_percent_of_their_mean_size": 4.3}, "LDA against r²SCAN+rVV10": {"on_each_member's_sign": {"agree": 3, "disagree": 0}, "on_each_pair's_order": {"agree": 3, "disagree": 0}, "mean_difference": -0.35, "mean_absolute_difference_as_percent_of_the_mean_size": 18.0, "mean_absolute_difference_in_changes_between_members_as_percent_of_their_mean_size": 14.9}, "RPBE against r²SCAN+rVV10": {"on_each_member's_sign": {"agree": 3, "disagree": 0}, "on_each_pair's_order": {"agree": 3, "disagree": 0}, "mean_difference": -0.197, "mean_absolute_difference_as_percent_of_the_mean_size": 10.1, "mean_absolute_difference_in_changes_between_members_as_percent_of_their_mean_size": 8.5}, "TASK against r²SCAN+rVV10": {"on_each_member's_sign": {"agree": 3, "disagree": 0}, "on_each_pair's_order": {"agree": 3, "disagree": 0}, "mean_difference": 0.407, "mean_absolute_difference_as_percent_of_the_mean_size": 20.9, "mean_absolute_difference_in_changes_between_members_as_percent_of_their_mean_size": 36.2}}}, {"quantity": "the electron barrier at the top electrode, with the polarisation pointing away from it, with HSE06's band edges, in eV", "methods_and_checks": ["Each is a shorted, periodic stack at 0 K, relaxed in r²SCAN+rVV10 in VASP from one domain, with interfaces that the learned potential PET-MAD proposed. The other methods are single points on that structure. The electrodes are strained onto the film, by amounts and in cells that can differ between members. An alloy is one ordered arrangement. A stack with an electrode of pure Fe, Co or Ni has collinear spin, and any other has no spin, even if it's magnetic. A barrier is the distance from the Fermi level to the film's band edge, extrapolated to its outermost cations along the straight line of the electrostatic potential at its middle's atoms, whose slope is the field. In a polar (001) fluorite that line is fitted with a tail from each face, which falls to 31% a plane, so its field is the one that the middle would have without the faces' distortions. The values with HSE06's edges are r²SCAN+rVV10's, moved by HSE06's shift of the edge in the film's bulk, so for one bulk their changes are r²SCAN+rVV10's own. These ideal interfaces miss our marks against measured ones, which are rough, oxidised and full of defects. Our 52 barriers with HSE06's edges are a mean of 0.6 eV (28%) off, counting three that we couldn't calculate as wholly wrong, and their changes between electrodes 0.47 eV (94%), with 71% of signs right. In GaN the Fermi level always came out too near the valence band, by up to 1.2 eV. In our own tests, HSE06 in the whole stack differed from its edges alone by a mean of 0.15 eV, and by up to 0.7 (25%). An electrode twice as thick moved two stacks' barriers by up to 0.07 eV (3%), and Quantum ESPRESSO matched VASP's PBEsol barriers to a mean of 0.01 eV (under 1%). Faces of nearly the same energy can have very different barriers, and the search can miss a lower one. Between HfO₂, Hf₀.₅Zr₀.₅O₂ and ZrO₂ on one electrode, beyond the usual shift between those films, 30% of the barriers differed by over 0.25 eV (14% of their mean), and the worst by 2.5 eV, which can reverse the change on switching. So such a difference may come from the face that was found, and not from the film or electrode."], "members": [{"member": "HfO₂", "note": "Its cell has 45 Å², with an electrode strained by up to 2%.", "HSE06's edges on r²SCAN+rVV10's line-up": 2.29}, {"member": "Hf₀.₅Zr₀.₅O₂", "note": "Its cell has 45 Å², with an electrode strained by up to 3%.", "HSE06's edges on r²SCAN+rVV10's line-up": 2.02}, {"member": "ZrO₂", "note": "Its cell has 46 Å², with an electrode strained by up to 3%.", "HSE06's edges on r²SCAN+rVV10's line-up": 1.82}]}, {"quantity": "the electron barrier at the top electrode, with the polarisation pointing away from it, in eV", "methods_and_checks": ["Each is a shorted, periodic stack at 0 K, relaxed in r²SCAN+rVV10 in VASP from one domain, with interfaces that the learned potential PET-MAD proposed. The other methods are single points on that structure. The electrodes are strained onto the film, by amounts and in cells that can differ between members. An alloy is one ordered arrangement. A stack with an electrode of pure Fe, Co or Ni has collinear spin, and any other has no spin, even if it's magnetic. A barrier is the distance from the Fermi level to the film's band edge, extrapolated to its outermost cations along the straight line of the electrostatic potential at its middle's atoms, whose slope is the field. In a polar (001) fluorite that line is fitted with a tail from each face, which falls to 31% a plane, so its field is the one that the middle would have without the faces' distortions. These ideal interfaces miss our marks against measured ones, which are rough, oxidised and full of defects. Our 52 barriers with HSE06's edges are a mean of 0.6 eV (28%) off, counting three that we couldn't calculate as wholly wrong, and their changes between electrodes 0.47 eV (94%), with 71% of signs right. In GaN the Fermi level always came out too near the valence band, by up to 1.2 eV. In our own tests, HSE06 in the whole stack differed from its edges alone by a mean of 0.15 eV, and by up to 0.7 (25%). An electrode twice as thick moved two stacks' barriers by up to 0.07 eV (3%), and Quantum ESPRESSO matched VASP's PBEsol barriers to a mean of 0.01 eV (under 1%). Faces of nearly the same energy can have very different barriers, and the search can miss a lower one. Between HfO₂, Hf₀.₅Zr₀.₅O₂ and ZrO₂ on one electrode, beyond the usual shift between those films, 30% of the barriers differed by over 0.25 eV (14% of their mean), and the worst by 2.5 eV, which can reverse the change on switching. So such a difference may come from the face that was found, and not from the film or electrode."], "members": [{"member": "HfO₂", "note": "Its cell has 45 Å², with an electrode strained by up to 2%.", "r²SCAN+rVV10": 1.87, "PBEsol": 1.6, "LDA": 1.51, "RPBE": 1.72, "TASK": 2.35}, {"member": "Hf₀.₅Zr₀.₅O₂", "note": "Its cell has 45 Å², with an electrode strained by up to 3%.", "r²SCAN+rVV10": 1.6, "PBEsol": 1.35, "LDA": 1.29, "RPBE": 1.41, "TASK": 1.94}, {"member": "ZrO₂", "note": "Its cell has 46 Å², with an electrode strained by up to 3%.", "r²SCAN+rVV10": 1.41, "PBEsol": 1.17, "LDA": 1.13, "RPBE": 1.23, "TASK": 1.73}], "agreement": {"margin": 0.05, "all methods": {"on_each_member's_sign": {"agree": 3, "disagree": 0}, "on_each_pair's_order": {"agree": 3, "disagree": 0}}, "PBEsol against r²SCAN+rVV10": {"on_each_member's_sign": {"agree": 3, "disagree": 0}, "on_each_pair's_order": {"agree": 3, "disagree": 0}, "mean_difference": -0.253, "mean_absolute_difference_as_percent_of_the_mean_size": 15.6, "mean_absolute_difference_in_changes_between_members_as_percent_of_their_mean_size": 6.5}, "LDA against r²SCAN+rVV10": {"on_each_member's_sign": {"agree": 3, "disagree": 0}, "on_each_pair's_order": {"agree": 3, "disagree": 0}, "mean_difference": -0.317, "mean_absolute_difference_as_percent_of_the_mean_size": 19.5, "mean_absolute_difference_in_changes_between_members_as_percent_of_their_mean_size": 17.4}, "RPBE against r²SCAN+rVV10": {"on_each_member's_sign": {"agree": 3, "disagree": 0}, "on_each_pair's_order": {"agree": 3, "disagree": 0}, "mean_difference": -0.173, "mean_absolute_difference_as_percent_of_the_mean_size": 10.7, "mean_absolute_difference_in_changes_between_members_as_percent_of_their_mean_size": 8.7}, "TASK against r²SCAN+rVV10": {"on_each_member's_sign": {"agree": 3, "disagree": 0}, "on_each_pair's_order": {"agree": 3, "disagree": 0}, "mean_difference": 0.38, "mean_absolute_difference_as_percent_of_the_mean_size": 23.4, "mean_absolute_difference_in_changes_between_members_as_percent_of_their_mean_size": 34.8}}}, {"quantity": "the upward polarisation in the film's middle, as a share of the bulk's at the same strain, after relaxing from the upward state", "methods_and_checks": ["Each is a shorted, periodic stack at 0 K, relaxed in r²SCAN+rVV10 in VASP from one domain, with interfaces that the learned potential PET-MAD proposed. The other methods are single points on that structure. The electrodes are strained onto the film, by amounts and in cells that can differ between members. An alloy is one ordered arrangement. A stack with an electrode of pure Fe, Co or Ni has collinear spin, and any other has no spin, even if it's magnetic. The barriers' changes on switching also miss our mark. Eight are a mean of 0.7 eV (130%) from measured ones, which is worse than guessing no change. SrRuO₃'s screening length on BaTiO₃ is 2.1 and 3.4 times two measured ones. An electrode twice as thick moved two stacks' changes by 0.05 eV (14 and 10%). Faces of nearly the same energy can have very different barriers, and the search can miss a lower one. Between HfO₂, Hf₀.₅Zr₀.₅O₂ and ZrO₂ on one electrode, beyond the usual shift between those films, 30% of the barriers differed by over 0.25 eV (14% of their mean), and the worst by 2.5 eV, which can reverse the change on switching. So such a difference may come from the face that was found, and not from the film or electrode."], "members": [{"member": "HfO₂", "note": "Its cell has 45 Å², with an electrode strained by up to 2%.", "r²SCAN+rVV10": 1.05}, {"member": "Hf₀.₅Zr₀.₅O₂", "note": "Its cell has 45 Å², with an electrode strained by up to 3%.", "r²SCAN+rVV10": 1.04}, {"member": "ZrO₂", "note": "Its cell has 46 Å², with an electrode strained by up to 3%.", "r²SCAN+rVV10": 1.08}]}, {"quantity": "the downward polarisation in the film's middle, as a share of the bulk's at the same strain, after relaxing from the downward state", "methods_and_checks": ["Each is a shorted, periodic stack at 0 K, relaxed in r²SCAN+rVV10 in VASP from one domain, with interfaces that the learned potential PET-MAD proposed. The other methods are single points on that structure. The electrodes are strained onto the film, by amounts and in cells that can differ between members. An alloy is one ordered arrangement. A stack with an electrode of pure Fe, Co or Ni has collinear spin, and any other has no spin, even if it's magnetic. The barriers' changes on switching also miss our mark. Eight are a mean of 0.7 eV (130%) from measured ones, which is worse than guessing no change. SrRuO₃'s screening length on BaTiO₃ is 2.1 and 3.4 times two measured ones. An electrode twice as thick moved two stacks' changes by 0.05 eV (14 and 10%). Faces of nearly the same energy can have very different barriers, and the search can miss a lower one. Between HfO₂, Hf₀.₅Zr₀.₅O₂ and ZrO₂ on one electrode, beyond the usual shift between those films, 30% of the barriers differed by over 0.25 eV (14% of their mean), and the worst by 2.5 eV, which can reverse the change on switching. So such a difference may come from the face that was found, and not from the film or electrode."], "members": [{"member": "HfO₂", "note": "Its cell has 45 Å², with an electrode strained by up to 2%.", "r²SCAN+rVV10": 1.13}, {"member": "Hf₀.₅Zr₀.₅O₂", "note": "Its cell has 45 Å², with an electrode strained by up to 3%.", "r²SCAN+rVV10": 1.14}, {"member": "ZrO₂", "note": "Its cell has 46 Å², with an electrode strained by up to 3%.", "r²SCAN+rVV10": 1.18}]}, {"quantity": "the top electrode's electron barrier with the polarisation pointing away from it, less that with it pointing towards it, in eV", "methods_and_checks": ["Each is a shorted, periodic stack at 0 K, relaxed in r²SCAN+rVV10 in VASP from one domain, with interfaces that the learned potential PET-MAD proposed. The other methods are single points on that structure. The electrodes are strained onto the film, by amounts and in cells that can differ between members. An alloy is one ordered arrangement. A stack with an electrode of pure Fe, Co or Ni has collinear spin, and any other has no spin, even if it's magnetic. A barrier is the distance from the Fermi level to the film's band edge, extrapolated to its outermost cations along the straight line of the electrostatic potential at its middle's atoms, whose slope is the field. In a polar (001) fluorite that line is fitted with a tail from each face, which falls to 31% a plane, so its field is the one that the middle would have without the faces' distortions. A cubic electrode on a perovskite starts from one registry in both polarities, and otherwise each polarity has its own lowest interfaces. A change in their bonding can outweigh the imperfect screening, and reverse the sign. The barriers' changes on switching also miss our mark. Eight are a mean of 0.7 eV (130%) from measured ones, which is worse than guessing no change. SrRuO₃'s screening length on BaTiO₃ is 2.1 and 3.4 times two measured ones. An electrode twice as thick moved two stacks' changes by 0.05 eV (14 and 10%). Faces of nearly the same energy can have very different barriers, and the search can miss a lower one. Between HfO₂, Hf₀.₅Zr₀.₅O₂ and ZrO₂ on one electrode, beyond the usual shift between those films, 30% of the barriers differed by over 0.25 eV (14% of their mean), and the worst by 2.5 eV, which can reverse the change on switching. So such a difference may come from the face that was found, and not from the film or electrode."], "members": [{"member": "HfO₂", "note": "Its cell has 45 Å², with an electrode strained by up to 2%.", "r²SCAN+rVV10": -0.34, "PBEsol": -0.31, "LDA": -0.31, "RPBE": -0.32, "TASK": -0.38}, {"member": "Hf₀.₅Zr₀.₅O₂", "note": "Its cell has 45 Å², with an electrode strained by up to 3%.", "r²SCAN+rVV10": -0.29, "PBEsol": -0.26, "LDA": -0.26, "RPBE": -0.27, "TASK": -0.32}, {"member": "ZrO₂", "note": "Its cell has 46 Å², with an electrode strained by up to 3%.", "r²SCAN+rVV10": -0.32, "PBEsol": -0.29, "LDA": -0.29, "RPBE": -0.31, "TASK": -0.36}], "agreement": {"margin": 0.05, "all methods": {"on_each_member's_sign": {"agree": 3, "disagree": 0}, "on_each_pair's_order": {"agree": 0, "disagree": 0, "too_close_to_tell": 3}}, "PBEsol against r²SCAN+rVV10": {"on_each_member's_sign": {"agree": 3, "disagree": 0}, "on_each_pair's_order": {"agree": 0, "disagree": 0, "too_close_to_tell": 3}, "mean_difference": 0.03, "mean_absolute_difference_as_percent_of_the_mean_size": 9.5, "mean_absolute_difference_in_changes_between_members_as_percent_of_their_mean_size": null}, "LDA against r²SCAN+rVV10": {"on_each_member's_sign": {"agree": 3, "disagree": 0}, "on_each_pair's_order": {"agree": 0, "disagree": 0, "too_close_to_tell": 3}, "mean_difference": 0.03, "mean_absolute_difference_as_percent_of_the_mean_size": 9.5, "mean_absolute_difference_in_changes_between_members_as_percent_of_their_mean_size": null}, "RPBE against r²SCAN+rVV10": {"on_each_member's_sign": {"agree": 3, "disagree": 0}, "on_each_pair's_order": {"agree": 0, "disagree": 0, "too_close_to_tell": 3}, "mean_difference": 0.0167, "mean_absolute_difference_as_percent_of_the_mean_size": 5.3, "mean_absolute_difference_in_changes_between_members_as_percent_of_their_mean_size": null}, "TASK against r²SCAN+rVV10": {"on_each_member's_sign": {"agree": 3, "disagree": 0}, "on_each_pair's_order": {"agree": 0, "disagree": 0, "too_close_to_tell": 3}, "mean_difference": -0.0367, "mean_absolute_difference_as_percent_of_the_mean_size": 11.6, "mean_absolute_difference_in_changes_between_members_as_percent_of_their_mean_size": null}}}, {"quantity": "the top electrode's effective screening length, in Å", "methods_and_checks": ["Each is a shorted, periodic stack at 0 K, relaxed in r²SCAN+rVV10 in VASP from one domain, with interfaces that the learned potential PET-MAD proposed. The other methods are single points on that structure. The electrodes are strained onto the film, by amounts and in cells that can differ between members. An alloy is one ordered arrangement. A stack with an electrode of pure Fe, Co or Ni has collinear spin, and any other has no spin, even if it's magnetic. A barrier is the distance from the Fermi level to the film's band edge, extrapolated to its outermost cations along the straight line of the electrostatic potential at its middle's atoms, whose slope is the field. In a polar (001) fluorite that line is fitted with a tail from each face, which falls to 31% a plane, so its field is the one that the middle would have without the faces' distortions. The effective screening length is ε₀ times the barrier's change on switching, over the displacement field's. A cubic electrode on a perovskite starts from one registry in both polarities, and otherwise each polarity has its own lowest interfaces. A change in their bonding can outweigh the imperfect screening, and reverse the sign. The barriers' changes on switching also miss our mark. Eight are a mean of 0.7 eV (130%) from measured ones, which is worse than guessing no change. SrRuO₃'s screening length on BaTiO₃ is 2.1 and 3.4 times two measured ones. An electrode twice as thick moved two stacks' changes by 0.05 eV (14 and 10%). Faces of nearly the same energy can have very different barriers, and the search can miss a lower one. Between HfO₂, Hf₀.₅Zr₀.₅O₂ and ZrO₂ on one electrode, beyond the usual shift between those films, 30% of the barriers differed by over 0.25 eV (14% of their mean), and the worst by 2.5 eV, which can reverse the change on switching. So such a difference may come from the face that was found, and not from the film or electrode."], "members": [{"member": "HfO₂", "note": "Its cell has 45 Å², with an electrode strained by up to 2%.", "r²SCAN+rVV10": -0.042}, {"member": "Hf₀.₅Zr₀.₅O₂", "note": "Its cell has 45 Å², with an electrode strained by up to 3%.", "r²SCAN+rVV10": -0.036}, {"member": "ZrO₂", "note": "Its cell has 46 Å², with an electrode strained by up to 3%.", "r²SCAN+rVV10": -0.039}]}, {"quantity": "the built-in voltage, as the top's electron barrier less the bottom's at no displacement field, in V", "methods_and_checks": ["Each is a shorted, periodic stack at 0 K, relaxed in r²SCAN+rVV10 in VASP from one domain, with interfaces that the learned potential PET-MAD proposed. The other methods are single points on that structure. The electrodes are strained onto the film, by amounts and in cells that can differ between members. An alloy is one ordered arrangement. A stack with an electrode of pure Fe, Co or Ni has collinear spin, and any other has no spin, even if it's magnetic. A barrier is the distance from the Fermi level to the film's band edge, extrapolated to its outermost cations along the straight line of the electrostatic potential at its middle's atoms, whose slope is the field. In a polar (001) fluorite that line is fitted with a tail from each face, which falls to 31% a plane, so its field is the one that the middle would have without the faces' distortions. The four built-in voltages that we checked against measurements were a mean of 1.3 V (about 190%) off, and two had the wrong sign. Faces of nearly the same energy can have very different barriers, and the search can miss a lower one. Between HfO₂, Hf₀.₅Zr₀.₅O₂ and ZrO₂ on one electrode, beyond the usual shift between those films, 30% of the barriers differed by over 0.25 eV (14% of their mean), and the worst by 2.5 eV, which can reverse the change on switching. So such a difference may come from the face that was found, and not from the film or electrode."], "members": [{"member": "HfO₂", "note": "Its cell has 45 Å², with an electrode strained by up to 2%.", "r²SCAN+rVV10": -0.16, "PBEsol": -0.15, "LDA": -0.15, "RPBE": -0.15, "TASK": -0.17}, {"member": "Hf₀.₅Zr₀.₅O₂", "note": "Its cell has 45 Å², with an electrode strained by up to 3%.", "r²SCAN+rVV10": -0.15, "PBEsol": -0.15, "LDA": -0.15, "RPBE": -0.15, "TASK": -0.17}, {"member": "ZrO₂", "note": "Its cell has 46 Å², with an electrode strained by up to 3%.", "r²SCAN+rVV10": -0.14, "PBEsol": -0.13, "LDA": -0.13, "RPBE": -0.13, "TASK": -0.15}], "agreement": {"margin": 0.05, "all methods": {"on_each_member's_sign": {"agree": 3, "disagree": 0}, "on_each_pair's_order": {"agree": 0, "disagree": 0, "too_close_to_tell": 3}}, "PBEsol against r²SCAN+rVV10": {"on_each_member's_sign": {"agree": 3, "disagree": 0}, "on_each_pair's_order": {"agree": 0, "disagree": 0, "too_close_to_tell": 3}, "mean_difference": 0.00667, "mean_absolute_difference_as_percent_of_the_mean_size": 4.4, "mean_absolute_difference_in_changes_between_members_as_percent_of_their_mean_size": null}, "LDA against r²SCAN+rVV10": {"on_each_member's_sign": {"agree": 3, "disagree": 0}, "on_each_pair's_order": {"agree": 0, "disagree": 0, "too_close_to_tell": 3}, "mean_difference": 0.00667, "mean_absolute_difference_as_percent_of_the_mean_size": 4.4, "mean_absolute_difference_in_changes_between_members_as_percent_of_their_mean_size": null}, "RPBE against r²SCAN+rVV10": {"on_each_member's_sign": {"agree": 3, "disagree": 0}, "on_each_pair's_order": {"agree": 0, "disagree": 0, "too_close_to_tell": 3}, "mean_difference": 0.00667, "mean_absolute_difference_as_percent_of_the_mean_size": 4.4, "mean_absolute_difference_in_changes_between_members_as_percent_of_their_mean_size": null}, "TASK against r²SCAN+rVV10": {"on_each_member's_sign": {"agree": 3, "disagree": 0}, "on_each_pair's_order": {"agree": 0, "disagree": 0, "too_close_to_tell": 3}, "mean_difference": -0.0133, "mean_absolute_difference_as_percent_of_the_mean_size": 8.9, "mean_absolute_difference_in_changes_between_members_as_percent_of_their_mean_size": null}}}, {"quantity": "the energy polarised upwards less downwards, in J/m²", "methods_and_checks": ["Each is a shorted, periodic stack at 0 K, relaxed in r²SCAN+rVV10 in VASP from one domain, with interfaces that the learned potential PET-MAD proposed. The other methods are single points on that structure. The electrodes are strained onto the film, by amounts and in cells that can differ between members. An alloy is one ordered arrangement. A stack with an electrode of pure Fe, Co or Ni has collinear spin, and any other has no spin, even if it's magnetic. These energies have no measured values to be checked against. Faces of nearly the same energy can have very different barriers, and the search can miss a lower one. Between HfO₂, Hf₀.₅Zr₀.₅O₂ and ZrO₂ on one electrode, beyond the usual shift between those films, 30% of the barriers differed by over 0.25 eV (14% of their mean), and the worst by 2.5 eV, which can reverse the change on switching. So such a difference may come from the face that was found, and not from the film or electrode."], "members": [{"member": "HfO₂", "note": "Its cell has 45 Å², with an electrode strained by up to 2%.", "r²SCAN+rVV10": -0.06, "PBEsol": -0.09, "LDA": -0.1, "RPBE": -0.02}, {"member": "Hf₀.₅Zr₀.₅O₂", "note": "Its cell has 45 Å², with an electrode strained by up to 3%.", "r²SCAN+rVV10": -0.08, "PBEsol": -0.12, "LDA": -0.13, "RPBE": -0.06}, {"member": "ZrO₂", "note": "Its cell has 46 Å², with an electrode strained by up to 3%.", "r²SCAN+rVV10": -0.11, "PBEsol": -0.14, "LDA": -0.16, "RPBE": -0.09}], "agreement": {"margin": 0.03, "all methods": {"on_each_member's_sign": {"agree": 2, "disagree": 0, "too_close_to_tell": 1}, "on_each_pair's_order": {"agree": 1, "disagree": 0, "too_close_to_tell": 2}}, "PBEsol against r²SCAN+rVV10": {"on_each_member's_sign": {"agree": 3, "disagree": 0}, "on_each_pair's_order": {"agree": 1, "disagree": 0, "too_close_to_tell": 2}, "mean_difference": -0.0333, "mean_absolute_difference_as_percent_of_the_mean_size": 40.0, "mean_absolute_difference_in_changes_between_members_as_percent_of_their_mean_size": 20.0}, "LDA against r²SCAN+rVV10": {"on_each_member's_sign": {"agree": 3, "disagree": 0}, "on_each_pair's_order": {"agree": 1, "disagree": 0, "too_close_to_tell": 2}, "mean_difference": -0.0467, "mean_absolute_difference_as_percent_of_the_mean_size": 56.0, "mean_absolute_difference_in_changes_between_members_as_percent_of_their_mean_size": 20.0}, "RPBE against r²SCAN+rVV10": {"on_each_member's_sign": {"agree": 2, "disagree": 0, "too_close_to_tell": 1}, "on_each_pair's_order": {"agree": 1, "disagree": 0, "too_close_to_tell": 2}, "mean_difference": 0.0267, "mean_absolute_difference_as_percent_of_the_mean_size": 32.0, "mean_absolute_difference_in_changes_between_members_as_percent_of_their_mean_size": 40.0}}}, {"quantity": "the energy of the change, with the film polarised upwards, in eV for each atom or OH added, removed or replaced, against the gases' molecules", "methods_and_checks": ["Each is a shorted, periodic stack at 0 K, relaxed in r²SCAN+rVV10 in VASP from one domain, with interfaces that the learned potential PET-MAD proposed. The other methods are single points on that structure. The electrodes are strained onto the film, by amounts and in cells that can differ between members. An alloy is one ordered arrangement. A stack with an electrode of pure Fe, Co or Ni has collinear spin, and any other has no spin, even if it's magnetic. These energies have no measured values to be checked against. Faces of nearly the same energy can have very different barriers, and the search can miss a lower one. Between HfO₂, Hf₀.₅Zr₀.₅O₂ and ZrO₂ on one electrode, beyond the usual shift between those films, 30% of the barriers differed by over 0.25 eV (14% of their mean), and the worst by 2.5 eV, which can reverse the change on switching. So such a difference may come from the face that was found, and not from the film or electrode."], "members": [{"member": "HfO₂", "note": "Its cell has 45 Å², with an electrode strained by up to 2%.", "r²SCAN+rVV10": -0.18, "PBEsol": -0.04, "LDA": -0.04, "RPBE": -0.03}, {"member": "Hf₀.₅Zr₀.₅O₂", "note": "Its cell has 45 Å², with an electrode strained by up to 3%.", "r²SCAN+rVV10": -0.24, "PBEsol": -0.11, "LDA": -0.1, "RPBE": -0.09}, {"member": "ZrO₂", "note": "Its cell has 46 Å², with an electrode strained by up to 3%.", "r²SCAN+rVV10": -0.3, "PBEsol": -0.16, "LDA": -0.16, "RPBE": -0.15}], "agreement": {"margin": 0.05, "all methods": {"on_each_member's_sign": {"agree": 2, "disagree": 0, "too_close_to_tell": 1}, "on_each_pair's_order": {"agree": 2, "disagree": 0, "too_close_to_tell": 1}}, "PBEsol against r²SCAN+rVV10": {"on_each_member's_sign": {"agree": 2, "disagree": 0, "too_close_to_tell": 1}, "on_each_pair's_order": {"agree": 2, "disagree": 0, "too_close_to_tell": 1}, "mean_difference": 0.137, "mean_absolute_difference_as_percent_of_the_mean_size": 56.9, "mean_absolute_difference_in_changes_between_members_as_percent_of_their_mean_size": 8.3}, "LDA against r²SCAN+rVV10": {"on_each_member's_sign": {"agree": 2, "disagree": 0, "too_close_to_tell": 1}, "on_each_pair's_order": {"agree": 3, "disagree": 0}, "mean_difference": 0.14, "mean_absolute_difference_as_percent_of_the_mean_size": 58.3, "mean_absolute_difference_in_changes_between_members_as_percent_of_their_mean_size": 0.0}, "RPBE against r²SCAN+rVV10": {"on_each_member's_sign": {"agree": 2, "disagree": 0, "too_close_to_tell": 1}, "on_each_pair's_order": {"agree": 3, "disagree": 0}, "mean_difference": 0.15, "mean_absolute_difference_as_percent_of_the_mean_size": 62.5, "mean_absolute_difference_in_changes_between_members_as_percent_of_their_mean_size": 0.0}}}, {"quantity": "the energy of the change, with the film polarised downwards, in eV for each atom or OH added, removed or replaced, against the gases' molecules", "methods_and_checks": ["Each is a shorted, periodic stack at 0 K, relaxed in r²SCAN+rVV10 in VASP from one domain, with interfaces that the learned potential PET-MAD proposed. The other methods are single points on that structure. The electrodes are strained onto the film, by amounts and in cells that can differ between members. An alloy is one ordered arrangement. A stack with an electrode of pure Fe, Co or Ni has collinear spin, and any other has no spin, even if it's magnetic. These energies have no measured values to be checked against. Faces of nearly the same energy can have very different barriers, and the search can miss a lower one. Between HfO₂, Hf₀.₅Zr₀.₅O₂ and ZrO₂ on one electrode, beyond the usual shift between those films, 30% of the barriers differed by over 0.25 eV (14% of their mean), and the worst by 2.5 eV, which can reverse the change on switching. So such a difference may come from the face that was found, and not from the film or electrode."], "members": [{"member": "HfO₂", "note": "Its cell has 45 Å², with an electrode strained by up to 2%.", "r²SCAN+rVV10": -0.1, "PBEsol": 0.08, "LDA": 0.11, "RPBE": 0.01}, {"member": "Hf₀.₅Zr₀.₅O₂", "note": "Its cell has 45 Å², with an electrode strained by up to 3%.", "r²SCAN+rVV10": -0.12, "PBEsol": 0.06, "LDA": 0.09, "RPBE": 0.0}, {"member": "ZrO₂", "note": "Its cell has 46 Å², with an electrode strained by up to 3%.", "r²SCAN+rVV10": -0.14, "PBEsol": 0.04, "LDA": 0.06, "RPBE": -0.02}], "agreement": {"margin": 0.05, "all methods": {"on_each_member's_sign": {"agree": 0, "disagree": 3}, "on_each_pair's_order": {"agree": 0, "disagree": 0, "too_close_to_tell": 3}}, "PBEsol against r²SCAN+rVV10": {"on_each_member's_sign": {"agree": 0, "disagree": 2, "too_close_to_tell": 1}, "on_each_pair's_order": {"agree": 0, "disagree": 0, "too_close_to_tell": 3}, "mean_difference": 0.18, "mean_absolute_difference_as_percent_of_the_mean_size": 150.0, "mean_absolute_difference_in_changes_between_members_as_percent_of_their_mean_size": null}, "LDA against r²SCAN+rVV10": {"on_each_member's_sign": {"agree": 0, "disagree": 3}, "on_each_pair's_order": {"agree": 0, "disagree": 0, "too_close_to_tell": 3}, "mean_difference": 0.207, "mean_absolute_difference_as_percent_of_the_mean_size": 172.2, "mean_absolute_difference_in_changes_between_members_as_percent_of_their_mean_size": null}, "RPBE against r²SCAN+rVV10": {"on_each_member's_sign": {"agree": 0, "disagree": 0, "too_close_to_tell": 3}, "on_each_pair's_order": {"agree": 0, "disagree": 0, "too_close_to_tell": 3}, "mean_difference": 0.117, "mean_absolute_difference_as_percent_of_the_mean_size": 97.2, "mean_absolute_difference_in_changes_between_members_as_percent_of_their_mean_size": null}}}]}